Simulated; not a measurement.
{"formula": "GdNiGe2", "space_group": "Cmcm", "property": "magnetic moments under pressure", "method": {"name": "r²SCAN, from cells of slightly less and more volume with the shape and atoms relaxed, at 0 K", "program": "dft", "known_error": "In our tests of r²SCAN on three strongly magnetic metals, the net moment's fall with pressure was within 12% of the measured one in two of them, but three times too small in YFe₂, and in 29 crystals whose d ln m/d ln V was 1 or more, another meta-GGA found no magnetic order in half, and typically differed by a factor of two in the rest."}, "notes": ["The remaining notes are on the crystal's structure and ground state.", "r²SCAN can choose the wrong magnetic order in a metal."], "caution": "The crystal's structure or ground state is in some doubt; see the notes after the results.", "structure": {"cell": {"a": 4.134, "b": 16.656, "c": 4.143}, "sites": [["Gd", "4c", 0, 0.1085, 0.25], ["Ni", "4c", 0, 0.32, 0.25], ["Ge", "4c", 0, 0.4579, 0.25], ["Ge", "4c", 0, 0.7493, 0.25]], "relaxed_in": "r²SCAN", "starting_structure": "a calculated one from the Open Quantum Materials Database"}, "values": {"log_moment_slope_with_log_volume": 0.01, "hydrostatic_bulk_modulus_GPa": 107}, "ground_state": {"method": "r²SCAN", "program": "dft", "energy_above_hull_meV_per_atom": 0, "magnetic_order": "antiferromagnetic"}, "notes_on_the_results": {"notes": ["With 2% less and more volume (steps of 0.02 in ln V), and the shape and atoms relaxed, in the same magnetic order, the pressure changes by +2.24 and −2.04 GPa, which is a bulk modulus of 107 GPa. Each 1% of volume changes a by 0.44%, b by 0.22% and c by 0.35%.", "The integral of the spin density's size, which is 1.83 μB per atom, changes by −0.03% when squeezed and by +0.03% when stretched, so d ln m/d ln V is 0.01.", "The remaining notes are on the crystal's structure and ground state.", "Learned potentials relaxed some other structures of this formula and put them higher, and DFT didn't calculate them, so one may still be lower."]}, "run_times": {"this_property": ["r²SCAN relaxation in a fixed cell, 6 runs (8 atoms, 576 k-points, spin-polarised): from 38 s (2 steps) to 66 s (4 steps) on 16 vCPUs (AMD EPYC), summing to 5.2 min."]}}